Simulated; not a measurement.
{"formula": "Na8GeSi6O18", "space_group": "R-3m", "property": "spin–orbit splittings at the band edges", "method": {"name": "r²SCAN with spin–orbit coupling", "program": "dft", "known_error": "In our tests on 11 semiconductors with no atom heavier than tellurium, r²SCAN's split-off energies were typically 5% under the measured ones (in Carrier and Wei, arXiv:cond-mat/0403409), while its gaps are usually too narrow, and its spin splittings have had only one test against measurement (Sakano et al., arXiv:1205.3005)."}, "notes": ["The bands, and so the gap, were made self-consistent with spin–orbit coupling, with no atom moved.", "The crystal has an inversion, which with time reversal keeps every level twofold, so no band's spins are split.", "Coordinates of k are in the reciprocal axes of the conventional cell.", "The remaining notes are on the crystal's structure and ground state.", "The gap in r²SCAN is typically 20 to 30% too narrow, by our tests."], "structure": {"cell": {"a": 10.005, "c": 13.071}, "sites": [["Na", "6c", 0, 0, 0.2375], ["Na", "9d", 0.5, 0, 0.5], ["Na", "9e", 0.5, 0, 0], ["Ge", "3a", 0, 0, 0], ["Si", "18h", 0.1542, 0.8458, 0.5713], ["O", "18g", 0.2626, 0, 0.5], ["O", "18h", 0.0857, 0.9143, 0.091], ["O", "18h", 0.1111, 0.8889, 0.6771]], "relaxed_in": "r²SCAN", "starting_structure": "a guess, made by putting other elements into another crystal's structure, and relaxing or resizing it with learned potentials"}, "values": {"r²SCAN_gap_without_the_coupling_eV": 5.05, "r²SCAN_gap_with_the_coupling_eV": 5.05, "valence_top_at": "zone-boundary point k = (0, 0, 1.5)", "conduction_bottom_at": "Γ", "valence_spin_splitting_meV": 0, "valence_spin_splitting_coefficient_α_eV_Å": 0, "conduction_spin_splitting_meV": 0, "conduction_spin_splitting_coefficient_α_eV_Å": 0}, "ground_state": {"method": "r²SCAN", "program": "dft", "energy_above_hull_meV_per_atom": 4, "magnetic_order": "none"}, "notes_on_the_results": {"notes": ["Without the coupling, neither edge is a threefold level that lies clear of the other bands, so no split-off energy is given."]}, "run_times": {"this_property": ["r²SCAN+SOC single point with band energies (33 atoms, 32 k-points, with a search for the band edges over many further k-points): 25 s on 16 vCPUs (Intel Xeon)."]}}